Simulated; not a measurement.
{"formula": "SrBi2B4O10", "space_group": "P-1", "property": "Seebeck coefficient against doping and temperature", "of": {"carriers": "electrons"}, "method": {"name": "Boltzmann equation at a constant relaxation time, on HSE06's bands with spin–orbit coupling, as our own script fitted them to its levels and r²SCAN's", "program": "The DFT code and BoltzTraP2 26.3.1", "known_error": "In our only tests with gaps over 1 eV in r²SCAN, on three oxides and TiCoSb, whose gaps reach 2.2 eV, it fell short of all 14 measured coefficients, typically by a third. Our checks add no k-points between the lines that a note describes, so a value can occasionally be off by several times what they show, above all where many bands cross near an edge, as in a supercell."}, "notes": ["Each mass is that of one parabolic band with as many electrons and the same conductivity or Seebeck coefficient.", "The values without an axis are for grains of all orientations side by side. In so low a symmetry the axes are the conductivity's principal ones, which are found anew at each doping and temperature.", "While one sign of carrier conducts, the coefficient depends on how the relaxation time changes with energy, and not on its length. The second set of values has scattering in proportion to the density of states, which in doped crystals missed measurements by more, nearly always falling short, and sometimes had the wrong sign.", "The highest power factor is sought among the dopings of 10¹⁷ to 10²¹ per cm³ that give the coefficient the carriers' own sign, and leave the Fermi level within 0.5 eV of the gap.", "Doping only moves the Fermi level in the static crystal's bands, which is crude at 10²¹ per cm³. Phonon drag and polarons are left out, and whether the crystal can be so doped or so heated isn't calculated.", "The remaining notes are on the crystal's structure and ground state.", "With spin–orbit coupling a gap in r²SCAN is usually too narrow, so it needn't be nearer the real one than the gap without."], "caution": "Some of these results are doubtful; see the notes after them.", "structure": {"cell": {"a": 6.814, "b": 6.896, "c": 9.823, "alpha": 96.16, "beta": 109.12, "gamma": 101.61}, "sites": [["Sr", "2i", 0.0344, 0.3488, 0.166], ["Bi", "2i", 0.2653, 0.8613, 0.3361], ["Bi", "2i", 0.3017, 0.4775, 0.5978], ["B", "2i", 0.1542, 0.8921, 0.6326], ["B", "2i", 0.2005, 0.1998, 0.8248], ["B", "2i", 0.3975, 0.7042, 0.073], ["B", "2i", 0.4136, 0.2498, 0.0956], ["O", "2i", 0.0595, 0.317, 0.7493], ["O", "2i", 0.0824, 0.6842, 0.6056], ["O", "2i", 0.1149, 0.985, 0.7516], ["O", "2i", 0.211, 0.6681, 0.0947], ["O", "2i", 0.2202, 0.2085, 0.982], ["O", "2i", 0.2513, 0.9941, 0.5517], ["O", "2i", 0.3553, 0.6073, 0.4142], ["O", "2i", 0.3964, 0.7269, 0.933], ["O", "2i", 0.4125, 0.2799, 0.8176], ["O", "2i", 0.4226, 0.2774, 0.2363]], "relaxed_in": "r²SCAN", "starting_structure": "a calculated one from the Materials Project"}, "values": {"net_doping_per_cm3": [1e+18, 1e+19, 1e+20, 1e+21], "seebeck_coefficient_microvolt_per_K": {"300 K": [-689, -491, -292, -93], "600 K": [-727, -528, -329, -123], "900 K": [-750, -552, -353, -150]}, "seebeck_coefficient_with_scattering_by_density_of_states_microvolt_per_K": {"300 K": [-659, -460, -263, -78], "600 K": [-738, -540, -343, -155], "900 K": [-778, -579, -381, -187]}, "seebeck_coefficient_by_axis_microvolt_per_K": {"best conducting": {"300 K": [-690, -491, -293, -92], "600 K": [-724, -526, -326, -118], "900 K": [-745, -546, -347, -143]}, "second": {"300 K": [-659, -461, -263, -119], "600 K": [-755, -557, -358, -154], "900 K": [-781, -583, -384, -183]}, "third": {"300 K": [-720, -522, -322, -61], "600 K": [-703, -505, -305, -98], "900 K": [-725, -526, -327, -120]}}, "conductivity_over_relaxation_time_1e18_per_ohm_m_s": {"300 K": [0.0038, 0.038, 0.37, 2.8], "600 K": [0.0022, 0.022, 0.21, 1.7], "900 K": [0.0015, 0.015, 0.15, 1.3]}, "conductivity_over_relaxation_time_by_axis_1e18_per_ohm_m_s": {"best conducting": {"300 K": [0.0079, 0.079, 0.76, 5.7], "600 K": [0.0044, 0.044, 0.43, 3.4], "900 K": [0.0031, 0.031, 0.3, 2.5]}, "second": {"300 K": [0.0019, 0.019, 0.18, 1.5], "600 K": [0.0012, 0.012, 0.12, 1.0], "900 K": [0.00099, 0.0099, 0.098, 0.88]}, "third": {"300 K": [0.0017, 0.017, 0.17, 1.1], "600 K": [0.00089, 0.0088, 0.085, 0.61], "900 K": [0.00056, 0.0056, 0.055, 0.42]}}, "fermi_level_above_the_conduction_band_bottom_eV": {"300 K": [-0.16, -0.1, -0.04, 0.03], "600 K": [-0.37, -0.25, -0.13, 0.0], "900 K": [-0.59, -0.41, -0.23, -0.03]}, "conductivity_mass_in_electron_masses": {"300 K": [7.3, 7.4, 7.6, 10], "600 K": [13, 13, 13, 17], "900 K": [18, 18, 19, 22]}, "seebeck_mass_in_electron_masses": {"300 K": [4.6, 4.5, 4.4, 3.3], "600 K": [3.1, 3.0, 3.0, 2.3], "900 K": [2.4, 2.4, 2.4, 2.0]}, "highest_power_factor_over_relaxation_time_1e10_W_per_m_K2_s": {"300 K": 4.1, "600 K": 3.4, "900 K": 3.2}, "doping_at_that_power_factor_per_cm3": {"300 K": 3e+20, "600 K": 4e+20, "900 K": 6e+20}, "seebeck_coefficient_at_that_power_factor_microvolt_per_K": {"300 K": -193, "600 K": -201, "900 K": -201}, "gap_of_these_bands_eV": 4.35}, "ground_state": {"method": "r²SCAN", "program": "dft", "energy_above_hull_meV_per_atom": 0, "magnetic_order": "none"}, "notes_on_the_results": {"notes": ["The electrons are so heavy that they may hop rather than move in bands, which the calculation assumes.", "The bands are r²SCAN's, corrected by a fit to HSE06's own levels at 37 k-points. Near the edges the fit misses a point that is left out of it by about 2 meV, on average.", "The bands have a gap of 4.35 eV, against a gap of 3.59 eV in r²SCAN with spin–orbit coupling.", "Within 0.3 eV of their bottom, the conduction bands have minima at the zone-boundary point k = (0.5, 0, 0) (one valley) and at the zone-boundary point k = (0, 0.5, 0) (one valley, 0.20 eV higher). Here k is in the reciprocal axes of the conventional cell. Valleys with a barrier of under 15 meV between them count as one. Where two bands cross, the interpolation can make the crossing look like a valley.", "The sums count the calculated bands' states within 1.2 eV of the band edges, with BoltzTraP2's limit on the Fermi function's argument (fd._FD_XMAX) set to 60. For the second set, our script finds the mean squared velocity at each energy in bins of 0.005 meV, on up to eight randomly shifted k-meshes.", "BoltzTraP2 interpolated the bands from 699 k-points that symmetry leaves distinct, and misses further points near the edges by about 1 meV. The crystal's lattice planes lie up to 9.1 Å apart, so each k-point near a band edge was put on a line of 16 across the zone, at right angles to those planes. As a check, the sums were repeated with lines of half as many, and with a Fourier series that is smoother from one line to the next, each time with other random shifts. That changes the given tables of Seebeck coefficients and conductivities by 1% or less, with a coefficient's size taken as at least 86 μV/K and at most 500.", "The remaining notes are on the crystal's structure and ground state.", "Without spin–orbit coupling, a wide gap in r²SCAN of an oxide of Bi is typically within about 10% of the measured edge of absorption."]}, "run_times": {"this_property": ["r²SCAN+SOC single point with band energies, 5 runs (34 atoms, 24 k-points): from 25 s (bands at 7 k-points) to 79 s (bands at 61 k-points) on 16 vCPUs (AMD EPYC), summing to 4.8 min.", "Gaussian-process model of a hybrid's correction to the bands, 3 runs: 2 s each on 4 vCPUs (AMD EPYC), summing to 6 s.", "HSE06+SOC single point with band energies, 5 runs (34 atoms, 12 k-points, bands at 6 k-points, light settings): 92 s to 2.3 min each on 32 vCPUs (AMD EPYC), summing to 8.7 min.", "r²SCAN+SOC single point with band energies, 8 runs (34 atoms, 24 k-points): from 92 s (bands at 66 k-points) to 5.2 min (bands at 67 k-points) on 16 vCPUs (Intel Xeon), summing to 21 min.", "BoltzTraP2, band interpolation and Boltzmann transport, 3 runs (34 atoms, 11 bands): from 20 s (351 irreducible k-points) to 31 s (699 irreducible k-points) on 4 vCPUs (AMD EPYC), summing to 79 s.", "BoltzTraP2, band interpolation and search for valleys (34 atoms, 11 bands, 171 irreducible k-points): 4 s on 4 vCPUs (AMD EPYC).", "Together these used 12 vCPU-hours."]}}